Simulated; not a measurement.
{"formula": "CuPdF5", "space_group": "P1", "property": "relaxed structure and formation energy", "method": {"name": "r²SCAN+U+rVV10 (U = 3 eV on Cu)", "program": "dft", "known_error": "On oxides, oxysalts and halides of mono- and divalent Cu in our tests, each left out of the fit of its elements' energies, it missed measured formation enthalpies by 0.02 eV per atom on average. Its competing phases and elements may have used any of our builds. Put on one zero, their energies agreed within 0.13 meV per atom in nine of ten, but about one magnetic run in fifty ended in another state."}, "notes": ["DFT took every step of the relaxation. No distortion of lower symmetry was looked for, except any that an order of spins or orbitals brings, so the crystal may be unstable against one.", "The hull is built from a list of measured and predicted phases of these elements, in the same method. Most of those were relaxed by a learned potential and then loosely by DFT, which in a few left the potential's cell as it was.", "The energies of the metals with a U, and of O₂, F₂ and Cl₂, each have a shift that is fitted to measured formation enthalpies.", "A label such as Cu1 counts that element's sites, in the structure's order.", "The formation energy is relative to Cu's fitted energy, fcc Pd (ferromagnetic in r²SCAN+rVV10, unlike the real metal; the moments lower that metal by about 10 meV per Pd atom) and F₂'s fitted energy.", "Our list of phases has no other structure of this formula, so none was compared.", "r²SCAN+U+rVV10 can choose the wrong magnetic order, or give one to a crystal that really has none.", "Where Cu is beyond divalent, the gap and the moments can be false: r²SCAN with a U gave both to LaCuO₃, whose films are paramagnetic metals (Wang et al., arXiv:2504.07369, 2025)."], "caution": "Some of these results are doubtful; see the notes after them.", "structure": {"cell": {"a": 5.227, "b": 5.493, "c": 6.28, "alpha": 89.38, "beta": 84.74, "gamma": 69.57}, "sites": [["Cu", "1a", 0, 0, 0], ["Cu", "1a", 0.0152, 0.0021, 0.4998], ["Pd", "1a", 0.3854, 0.3819, 0.2201], ["Pd", "1a", 0.6144, 0.6285, 0.7768], ["F", "1a", 0.0776, 0.7074, 0.3117], ["F", "1a", 0.0891, 0.1654, 0.2474], ["F", "1a", 0.2928, 0.4827, 0.928], ["F", "1a", 0.3412, 0.9664, 0.8688], ["F", "1a", 0.4851, 0.2711, 0.4989], ["F", "1a", 0.5027, 0.7441, 0.5002], ["F", "1a", 0.6572, 0.0427, 0.1304], ["F", "1a", 0.7104, 0.5262, 0.0671], ["F", "1a", 0.9144, 0.8434, 0.7455], ["F", "1a", 0.923, 0.3039, 0.6828]], "relaxed_in": "r²SCAN+U+rVV10 (U = 3 eV on Cu)", "before_relaxation": {"source": "a calculated one from the Alexandria database", "space_group": "C2/c", "cell": {"a": 5.555, "b": 9.683, "c": 7.215, "beta": 91.65}, "sites": [["Cu", "4a", 0, 0, 0], ["Pd", "4e", 0, 0.3736, 0.25], ["F", "4e", 0, 0.0907, 0.25], ["F", "8f", 0.1949, 0.3877, 0.0261], ["F", "8f", 0.1958, 0.1446, 0.6051]]}}, "values": {"formation_energy_eV_per_atom": -1.551, "energy_above_hull_meV_per_atom": 101, "band_gap_eV": 1.38, "gap_is_direct": false, "least_direct_gap_eV": 1.49, "density_g_per_cm3": 5.23, "volume_Å3_per_atom": 12.01, "magnetic_order": "ferrimagnetic", "kind_of_order_is_decided_in_this_method": true, "net_moment_μB_per_formula_unit": 0.0, "dimensions_of_bonding": 3, "is_polar": true, "nearest_neighbours_Å": {"Cu–F": 1.84, "Pd–F": 1.91}, "neighbours": {"Cu1": "8 F (4 at 1.84 to 1.98 and 4 at 2.49 to 2.77 Å)", "Cu2": "6 F (4 at 1.89 to 1.93 and 2 at 2.45 to 2.65 Å) [1 more F at 2.96 Å]", "Pd1 and Pd2": "6 F (4 at 1.91 to 1.99 and 2 at 2.24 to 2.26 Å)", "F1 and F10": "2 Cu (1 at 1.92 to 1.93 and 1 at 2.49 to 2.55 Å) and 1 Pd at 1.99 Å", "F2 and F9": "2 Cu at 1.89 to 1.98 Å (108 to 109° apart) and 1 Pd at 2.25 to 2.26 Å", "F3 and F8": "2 Pd (1 at 1.96 and 1 at 2.24 to 2.25 Å) (107° apart) and 1 Cu at 2.74 to 2.77 Å", "F4 and F7": "1 Cu at 1.84 Å and 1 Pd at 1.96 Å (Cu–F–Pd 122 to 123°)", "F5 and F6": "1 Pd at 1.91 Å and 1 Cu at 2.45 to 2.65 Å (Pd–F–Cu 112 to 114°)"}, "shortest_distances_of_other_pairs_Å": {"Cu–Cu": 3.13, "Cu–Pd": 3.33, "Pd–Pd": 3.38}, "lowest_mixture_of_other_formulas": [{"formula": "PdF3", "space_group": "R-3", "share_of_atoms": 0.571, "formation_energy_eV_per_atom": -1.481, "structure_is_from": "our own calculations"}, {"formula": "CuF2", "space_group": "P2_1/c", "share_of_atoms": 0.429, "formation_energy_eV_per_atom": -1.88, "structure_is_from": "the Materials Project"}], "energy_above_that_mixture_meV_per_atom": 101}, "notes_on_the_results": {"notes": ["The crystal's relaxation began in space group C2/c with 14 atoms in the primitive cell, and didn't keep that symmetry.", "Through its 8 F, Cu1 shares edges with 2 Cu and 4 Pd, and corners with 2 Pd. Through its 6 F, Cu2 shares edges with 2 Cu, and corners with 6 Pd. Through its 6 F, each Pd shares edges with 2 Cu and 1 Pd, and corners with 4 Cu.", "Started from a learned potential's guess instead, DFT relaxes the crystal into another form, which isn't clearly lower.", "Its opposed Cu and Pd moments are equal, as in an antiferromagnet, and it counts as ferrimagnetic only because no symmetry relates their sites.", "The pattern of the opposed spins is in doubt, since the order that was lowest in rougher runs seems to lack a change of structure by which the ground state gained.", "Occupations of the d shells' natural orbitals, out of 1 for each spin, with U = 3 eV on Cu: Cu1, majority 1.00, 0.99 × 3, 0.98 and minority 1.00 × 2, 0.99 × 2, 0.23; Cu2, majority 1.00, 0.99 × 4 and minority 1.00, 0.99 × 3, 0.22.", "The electrons with a U may settle in several states, and this is the lowest that a search found in this cell.", "The band gap is indirect, from the zone-boundary point k = (0, 0, 0.5) to the zone-boundary point k = (0, 0.5, 0). Both edges of the gap belong to the spin of the negative moments. The least direct gap within one spin lies at the zone-boundary point k = (0, 0, 0.5). Here k is in the reciprocal axes of the conventional cell.", "The crystal has moments on Pd, which has no U, and in our tests on such compounds the gap in r²SCAN+U+rVV10 was typically a third of HSE06's."]}, "run_times": {"relaxation_and_ground_state": ["The learned potential PET-MAD, first guess at the structure, which DFT may not use (14 atoms): 19 s on 4 vCPUs (AMD EPYC).", "r²SCAN+U+rVV10 single point, 6 runs (14 atoms): from 15 s (60 k-points, light settings) to 25 s (120 k-points, light settings) on 4 vCPUs, summing to 2.0 min.", "r²SCAN+U+rVV10 single point, 79 runs: from 5 s (14 atoms, 144 k-points, light settings) to 89 s (28 atoms, 120 k-points, spin-polarised) on 16 vCPUs, summing to 22 min.", "r²SCAN+U+rVV10 search for the lowest filling of the orbitals, 4 runs (14 atoms, spin-polarised, light settings): from 24 s to 3.6 min (both of those: 18 k-points) on 4 vCPUs (AMD EPYC), summing to 8.4 min.", "r²SCAN+U+rVV10 search for the lowest filling of the orbitals (28 atoms, 12 k-points, spin-polarised, light settings): 36 s on 16 vCPUs (Intel Xeon).", "r²SCAN+U+rVV10 relaxation, 27 runs (spin-polarised): from 9 s (14 atoms, 60 k-points, 2 steps) to 91 s (28 atoms, 32 k-points, 9 steps) on 16 vCPUs, summing to 16 min.", "r²SCAN+U+rVV10 single point with band energies, 2 runs (14 atoms, 240 k-points, spin-polarised): 41 s (bands at 75 k-points) and 55 s (bands at 205 k-points) on 16 vCPUs (AMD EPYC).", "Together these used 11 vCPU-hours."]}}